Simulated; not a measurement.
{"formula": "ScNiAl5", "space_group": "P4/mmm", "property": "orbital make-up of the electronic states", "method": {"name": "r²SCAN, with Löwdin's projections of the states", "program": "our DFT code", "known_error": "In our tests on 61 crystals, our DFT code and VASP agreed within 0.05 eV on a centre and 1 point on a share nine times in ten, but another choice of orbitals often changes a share by 10 to 60% of itself, and typically moves a centre by 0.1 eV, or by 0.3 for an early metal's d and 0.7 for a metal's p."}, "notes": ["Our DFT code projects the states on free atoms' orbitals, made orthogonal by Löwdin's method, and our own script averages over energy, so counts and shares are approximate.", "A shell's centre is the mean energy of the middle 80% of its filled states, over all its element's atoms, and its marks are the means around their 10% and 90% points. Its count includes its share of the bonds, so a formally empty shell has one too.", "Energies are from the Fermi level, and states are counted down to −12 eV, or −17 for Sc 3d and Al 3p. A shell may have gaps between its marks, so its centre is a mean and needn't be a level. Weight in a distant band can pull a mark far out, and the centre too.", "Densities of states are of both spins, and are converged to about 5%, except beside narrow peaks and in dips. Those at the Fermi level are averaged over about 0.1 eV, so beside a steep edge they take in its tail.", "The rest of the states lies in shells that aren't named, such as most elements' outer s, or in no orbital, as between the atoms. Most metals' empty p shells aren't projected on, so their neighbours' counts and shares take in part of that weight.", "The d shell of Sc is wide enough to take in part of the neighbours' states, so its weight in the filled states and at the Fermi level can be too high."], "values": {"filled_shells": {"Sc 3d": {"electrons_per_atom": 2.2, "centre_eV": -2.32, "lower_mark_eV": -5.6, "upper_mark_eV": -0.5}, "Ni 3d": {"electrons_per_atom": 8.9, "centre_eV": -2.99, "lower_mark_eV": -4.1, "upper_mark_eV": -1.8}, "Al 3p": {"electrons_per_atom": 2.2, "centre_eV": -3.88, "lower_mark_eV": -7.9, "upper_mark_eV": -1.1}}, "states_at_the_fermi_level_per_eV_per_atom": 0.29, "mean_states_per_eV_per_atom_in_ranges_from_the_fermi_level": {"−1.5 to 0 eV": 0.31, "−0.3 to 0 eV": 0.26, "0 to 0.3 eV": 0.35, "0 to 1.5 eV": 0.41}, "shares_at_the_fermi_level_percent": {"Al 3p": 47, "Sc 3d": 25, "Ni 3d": 13, "the rest": 15}, "states_at_the_fermi_level_per_eV_per_atom_of_its_element": {"Sc 3d": 0.5, "Ni 3d": 0.27, "Al 3p": 0.19}}, "structure": {"cell": {"a": 4.12, "c": 6.622}, "sites": [["Sc", "1a", 0, 0, 0], ["Ni", "1b", 0, 0, 0.5], ["Al", "1c", 0.5, 0.5, 0], ["Al", "4i", 0, 0.5, 0.301]], "relaxed_in": "r²SCAN", "starting_structure": "a calculated one from the Open Quantum Materials Database"}, "ground_state": {"method": "r²SCAN", "program": "our DFT code", "energy_above_hull_meV_per_atom": 11, "magnetic_order": "none"}, "notes_on_the_results": {"notes": ["Within 1.5 eV of the Fermi level the density of states, per eV and atom and averaged over about 0.1 eV, is highest (0.53) at +0.95 eV. Within 1.5 eV of the Fermi level it is lowest (0.25) at −0.20 eV."]}, "run_times": {"this_property": ["Our DFT code, r²SCAN single point with density of states (7 atoms, 486 k-points, 2,560-point k-mesh for the density of states): 21 s on 4 vCPUs (AMD EPYC)."]}}